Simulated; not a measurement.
{"formula": "ZnNi2O4", "space_group": "I4_1/amd", "property": "band gap", "method": {"name": "HSE06, without phonons or spin–orbit coupling", "program": "dft", "known_error": "In our tests on 44 magnetic insulators of 3d metals, HSE06 missed the measured gap, mostly an edge of absorption, by 0.7 eV on average, and was usually too wide."}, "notes": ["The least direct gap is taken within one spin.", "HSE06's band edges were sought on its k-mesh, at points where the ground state's bands lie at or near their edges, and where its own levels pointed to a narrower gap. So a place that symmetry doesn't fix is usually taken from those bands, and is only rough.", "HSE06 can hold up moments and open a false gap in a compound that is really a metal, as many with one d electron or a mixed valence are.", "Coordinates of k are in the reciprocal axes of the conventional cell.", "The remaining notes are on the crystal's structure and ground state.", "r²SCAN+U can choose the wrong magnetic order, or give one to a crystal that really has none.", "With a U, an order of the d orbitals can distort a crystal far more than it really does."], "caution": "The crystal's structure or ground state is in some doubt; see the notes after the results.", "values": {"band_gap_eV": 1.63, "gap_type": "indirect", "valence_top_at": "Γ", "conduction_bottom_at": "near k = (0.47, 0.47, 0.5)", "least_direct_gap_eV": 1.98, "least_direct_gap_at": "near k = (0.49, 0.38, 0.5)", "sizes_of_the_largest_moments_within_atomic_spheres_μB": {"Ni": 0.88}}, "structure": {"origin_choice": 2, "cell": {"a": 5.602, "c": 8.801}, "sites": [["Zn", "4a", 0, 0.75, 0.125], ["Ni", "8d", 0, 0, 0.5], ["O", "16h", 0, 0.0241, 0.2618]], "relaxed_in": "r²SCAN+U (U = 2.4 eV on Ni)", "starting_structure": "a calculated one from the Materials Project"}, "ground_state": {"method": "r²SCAN+U", "program": "dft", "energy_above_hull_meV_per_atom": 0, "band_gap_eV": 0.06, "magnetic_order": "ferromagnetic", "kind_of_order_is_decided_in_this_method": false}, "notes_on_the_results": {"notes": ["Both edges belong to the majority spin.", "The remaining notes are on the crystal's structure and ground state.", "The crystal's relaxation began in space group Fd-3m with 14 atoms in the primitive cell, and didn't keep that symmetry.", "The magnetic order is undecided, since the lowest states are too close to rank with confidence."]}, "run_times": {"this_property": ["HSE06 single point with band energies, 5 runs (14 atoms, 75 k-points, spin-polarised): from 42 s (bands at 5 k-points) to 69 s (bands at 17 k-points) on 16 vCPUs (AMD EPYC), summing to 4.7 min."]}}